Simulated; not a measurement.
{"formula": "La6IrCl11", "space_group": "C2/m", "property": "band gap", "method": {"name": "HSE06, without phonons or spin–orbit coupling, but for the values that name the coupling", "program": "dft", "known_error": "We have no test on such crystals, and in our tests on nine compounds of Pd, Pt or Ir without moments, none an oxide, fluoride or chloride, HSE06 missed the measured gap by 0.3 eV on average, either way."}, "notes": ["In our tests on eight semiconductors of Ru or Ir, HSE06's gaps were 0.3 eV wider than measured on average, and r²SCAN's were the nearer in six.", "HSE06's band edges were sought on its k-mesh, at points where the ground state's bands lie at or near their edges, and where its own levels pointed to a narrower gap. So a place that symmetry doesn't fix is usually taken from those bands, and is only rough.", "The change that spin–orbit coupling makes to the gap is from HSE06 made self-consistent with it.", "Coordinates of k are in the reciprocal axes of the conventional cell."], "values": {"band_gap_eV": 1.32, "gap_type": "indirect", "valence_top_at": "zone-boundary point k = (0, 0, 0.5)", "conduction_bottom_at": "near k = (0.51, 0, 0.24)", "least_direct_gap_eV": 1.42, "least_direct_gap_at": "zone-boundary point k = (0, 1, 0.5)", "band_gap_with_spin_orbit_eV": 1.32, "least_direct_gap_with_spin_orbit_eV": 1.4}, "structure": {"cell": {"a": 10.432, "b": 12.922, "c": 7.434, "beta": 94.76}, "sites": [["La", "4i", 0.1938, 0, 0.2372], ["La", "8j", 0.139, 0.1565, 0.769], ["Ir", "2a", 0, 0, 0], ["Cl", "2c", 0, 0, 0.5], ["Cl", "4i", 0.3103, 0, 0.6326], ["Cl", "8j", 0.1235, 0.2187, 0.3628], ["Cl", "8j", 0.1507, 0.356, 0.946]], "relaxed_in": "r²SCAN+rVV10", "starting_structure": "a guess, made by putting other elements into another crystal's structure, and relaxing or resizing it with learned potentials"}, "ground_state": {"method": "r²SCAN+rVV10", "program": "dft", "energy_above_hull_meV_per_atom": 0, "band_gap_eV": 0.82, "band_gap_with_spin_orbit_eV": 0.82, "magnetic_order": "none"}, "run_times": {"this_property": ["HSE06 single point with band energies (18 atoms, 36 k-points, bands at 6 k-points): 50 s on 32 vCPUs (Intel Xeon).", "HSE06 single point with band energies (18 atoms, 8 k-points, bands at 1 k-point): 16 s on 16 vCPUs (Intel Xeon).", "HSE06 single point (18 atoms, 36 k-points): 17 s on 32 vCPUs (Intel Xeon).", "HSE06+SOC single point with band energies (18 atoms, 8 k-points, bands at 1 k-point): 92 s on 32 vCPUs (Intel Xeon).", "Together these used 89 vCPU-minutes."]}}